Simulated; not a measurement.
{"series": "Loss of X from Sn(OtBu)X3 as a radical, in the gas", "what_changes": "the ligand X", "about": "These values are gathered from the members' own records, and the series may have further members that aren't given here. A pair of members is compared in the methods that have both. The methods disagree on it if two put it in opposite orders, each by more than any stated margin, and it's otherwise too close to tell if one is within that margin. Signs are counted likewise. A percentage is null where the mean size is within the margin. Agreement between methods doesn't show that they're right.", "quantities": [{"quantity": "the reaction's enthalpy at 298 K, in kJ/mol", "methods_and_checks": ["Single points, in Gaussian bases, on PBE0-D3(BJ) structures, with shared vibrational and spin–orbit terms. CCSD(T) is in a triple-zeta basis, with MP2's correction to quadruple zeta. A member may never have been made. The check that follows covers only the members that are marked as within it. On 36 measured main-group bond enthalpies (nearly all to H, halogens or alkyls, and none of them to Ga or In), ωB97M-V is off by a mean of 10 kJ/mol (3.1%), and passes the marks that were set beforehand."], "members": [{"member": "SnH3(OtBu) (X = H)", "note": "It's within the check.", "ωB97M-V": 309.1, "PBE0-D3(BJ)": 295.9, "r²SCAN-D4": 294.0, "ωB97M(2)": 311.2, "CCSD(T)": 312.7}, {"member": "SnMe3(OtBu) (X = Me)", "note": "It's within the check.", "ωB97M-V": 289.2, "PBE0-D3(BJ)": 277.6, "r²SCAN-D4": 256.4, "ωB97M(2)": 292.6, "CCSD(T)": 289.4}, {"member": "SnCl3(OtBu) (X = Cl)", "note": "It's within the check.", "ωB97M-V": 355.3, "PBE0-D3(BJ)": 346.1, "r²SCAN-D4": 343.2, "ωB97M(2)": 357.2, "CCSD(T)": 351.9}], "agreement": {"margin": 4.0, "all methods": {"on_each_member's_sign": {"agree": 3, "disagree": 0}, "on_each_pair's_order": {"agree": 3, "disagree": 0}}, "PBE0-D3(BJ) against ωB97M-V": {"on_each_member's_sign": {"agree": 3, "disagree": 0}, "on_each_pair's_order": {"agree": 3, "disagree": 0}, "mean_difference": -11.3, "mean_absolute_difference_as_percent_of_the_mean_size": 3.6, "mean_absolute_difference_in_changes_between_members_as_percent_of_their_mean_size": 6.1}, "r²SCAN-D4 against ωB97M-V": {"on_each_member's_sign": {"agree": 3, "disagree": 0}, "on_each_pair's_order": {"agree": 3, "disagree": 0}, "mean_difference": -20.0, "mean_absolute_difference_as_percent_of_the_mean_size": 6.3, "mean_absolute_difference_in_changes_between_members_as_percent_of_their_mean_size": 31.3}, "ωB97M(2) against ωB97M-V": {"on_each_member's_sign": {"agree": 3, "disagree": 0}, "on_each_pair's_order": {"agree": 3, "disagree": 0}, "mean_difference": 2.47, "mean_absolute_difference_as_percent_of_the_mean_size": 0.8, "mean_absolute_difference_in_changes_between_members_as_percent_of_their_mean_size": 2.3}, "CCSD(T) against ωB97M-V": {"on_each_member's_sign": {"agree": 3, "disagree": 0}, "on_each_pair's_order": {"agree": 3, "disagree": 0}, "mean_difference": 0.133, "mean_absolute_difference_as_percent_of_the_mean_size": 0.8, "mean_absolute_difference_in_changes_between_members_as_percent_of_their_mean_size": 10.6}}}, {"quantity": "the length of the bond that breaks, in Å", "methods_and_checks": ["Relaxed in PBE0-D3(BJ), in the DFT code. On 33 measured gas-phase bond lengths, PBE0-D3(BJ) is off by a mean of 0.009 Å (0.5%), and passes the marks that were set beforehand."], "members": [{"member": "SnH3(OtBu) (X = H)", "PBE0-D3(BJ)": 1.712}, {"member": "SnMe3(OtBu) (X = Me)", "PBE0-D3(BJ)": 2.145}, {"member": "SnCl3(OtBu) (X = Cl)", "PBE0-D3(BJ)": 2.307}]}]}